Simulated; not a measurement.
{"formula": "PrIrGe2", "space_group": "Immm", "property": "plasma frequency and Fermi velocity", "method": {"name": "r²SCAN", "program": "Our DFT code and BoltzTraP2 26.3.1", "known_error": "In our tests on 28 metals, its plasma frequencies missed the measured ones by 13% in the median and were mostly too high, most of all in the magnets Fe and FeSn, at 1.7 and 2.6 times the measured."}, "notes": ["BoltzTraP2 interpolated the bands from 793 irreducible k-points. The sums over the Fermi surface are at 300 K, without spin–orbit coupling. The plasma frequency is Drude's, unscreened. All electrons are taken to have one mean free path λ, which isn't calculated. Correlations that make electrons heavier are left out.", "The remaining notes are on the crystal's structure and ground state.", "Pr is calculated as trivalent, with its 4f electrons held in the core, so their moment and levels are left out. Its PAW file is pslibrary's, regenerated with an added f projector that was set by agreement with VASP.", "The ground state's values with spin–orbit coupling are our DFT code's without it, plus the changes that VASP finds in r²SCAN, since our DFT code can't add it with our PAW files that hold 4f electrons in the core."], "structure": {"cell": {"a": 4.401, "b": 8.98, "c": 16.279}, "sites": [["Pr", "4g", 0, 0.2416, 0], ["Pr", "4i", 0, 0, 0.2069], ["Ir", "8l", 0, 0.2465, 0.3534], ["Ge", "4i", 0, 0, 0.4216], ["Ge", "4j", 0.5, 0, 0.0773], ["Ge", "8l", 0, 0.3444, 0.1989]], "relaxed_in": "r²SCAN", "starting_structure": "a calculated one from the Materials Project"}, "values": {"plasma_frequency_eV": 3.04, "rms_fermi_velocity_1e5_m_per_s": 4.35, "resistivity_times_mean_free_path_1e-16_ohm_m2": 25.4, "lowest_plasma_frequency_eV": 2.17, "highest_plasma_frequency_eV": 4.28, "resistivity_times_mean_free_path_along_best_axis_1e-16_ohm_m2": 13.6, "resistivity_times_mean_free_path_along_worst_axis_1e-16_ohm_m2": 47.2}, "ground_state": {"method": "r²SCAN", "program": "our DFT code", "energy_above_hull_meV_per_atom": 5, "magnetic_order_without_4f_moments": "none"}, "notes_on_the_results": {"notes": ["The plasma frequency is 4.28 eV along a, 2.18 along c and 2.17 along b, with a root mean square of 3.04. On their own k-mesh, these sums have 0.38 states per eV and atom at the Fermi level.", "The resistivity times λ is 13.6 × 10⁻¹⁶ Ω m² along a, 43.1 along b and 47.2 along c, with a harmonic mean of 25.4.", "The remaining notes are on the crystal's structure and ground state.", "The crystal lies 5 meV per atom above another structure of this formula, one built by analogy with a form of PrCoGe₂, in space group Cmcm."]}, "run_times": {"this_property": ["Our DFT code, r²SCAN single point with band energies, 7 runs (16 atoms, 135 k-points): from 14 s (bands at 60 k-points) to 53 s (bands at 320 k-points) on 16 vCPUs (AMD EPYC), summing to 4.4 min.", "BoltzTraP2, band interpolation and Boltzmann transport, 4 runs (16 atoms, 7 bands): from 5 s (60 irreducible k-points) to 7 s (793 irreducible k-points) on 4 vCPUs (AMD EPYC), summing to 23 s.", "Together these used 72 vCPU-minutes."]}}